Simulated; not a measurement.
{"formula": "Fe11Ge5", "space_group": "P4/mmm", "property": "Bader charges", "method": {"name": "r²SCAN, with Bader's analysis of the density", "program": "our DFT code", "known_error": "In our tests on over 100 crystals, our DFT code's and VASP's mean charges of an element differed by 0.01 e in the median, and by about 0.3 e at most, in perchlorates, where our DFT code's match a calculation with all the electrons."}, "notes": ["Sites are numbered by element in the order of the structure's list, and are given only where an element's atoms differ by 0.05 e or more.", "A Bader charge is not an oxidation state: in a salt it's usually smaller, and in an alloy it also counts how the atoms share the space.", "Our own script averages the atoms' charges, and gives any maximum of the density on a bond between two like atoms of a non-metal or metalloid to those atoms.", "Electrons between the atoms, as in an electride, count as an atom's unless the density has a maximum there.", "The remaining notes are on the crystal's structure and ground state.", "r²SCAN puts the magnetic metals Cr, Fe and Co too low in energy beside many of their compounds, so one that has been made can seem unstable, most of all where that element is among its competing phases.", "r²SCAN can give a metal moments that are too large, or that the real one lacks, and can choose the wrong order."], "values": {"mean_charges_e": {"Fe": 0.18, "Ge": -0.4}, "charges_of_unlike_sites_e": {"Fe1": 0.09, "Fe2": 0.13, "Fe3": 0.2, "Ge1": -0.46, "Ge2": -0.35, "Ge3": -0.45, "Ge4": -0.36}, "mean_basin_volumes_Å3": {"Fe": 11.5, "Ge": 15.0}}, "structure": {"cell": {"a": 5.215, "c": 7.402}, "sites": [["Fe", "1a", 0, 0, 0], ["Fe", "2e", 0, 0.5, 0.5], ["Fe", "8r", 0.2499, 0.2499, 0.2513], ["Ge", "1b", 0, 0, 0.5], ["Ge", "1c", 0.5, 0.5, 0], ["Ge", "1d", 0.5, 0.5, 0.5], ["Ge", "2f", 0, 0.5, 0]], "relaxed_in": "r²SCAN", "starting_structure": "a guess, made by putting other elements into another crystal's structure, and relaxing or resizing it with learned potentials"}, "ground_state": {"method": "r²SCAN", "program": "our DFT code", "energy_above_hull_meV_per_atom": 113, "magnetic_order": "ferromagnetic"}, "notes_on_the_results": {"notes": ["The remaining notes are on the crystal's structure and ground state.", "The crystal's relaxation began in space group Pm-3m with 16 atoms in the primitive cell, and didn't keep that symmetry."]}, "run_times": {"this_property": ["Our DFT code, r²SCAN single point with Bader charges (32 atoms, 216 k-points, spin-polarised): 1.9 min on 16 vCPUs (AMD EPYC)."]}}